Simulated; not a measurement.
{"fragment": "CH3NH2", "formula": "CH5N", "face": "TiSi(210)", "about": "Part of a network of reactions for the thermal atomic layer deposition of TiSi on itself. The slab was cut from the crystal at rev-vdW-DF2's lattice (a = 6.520, b = 3.632, c = 4.994 Å), and is 8.2 Å thick, with its lowest 56% of atoms held and Si outermost. In rev-vdW-DF2 it had the lowest surface energy of 38 endings of 9 low-index faces that aren't polar, each in its smallest cell, at chemical potentials midway between those of the film's equilibria with its two neighbouring solids. In rev-vdW-DF2's tests of this slab with Cl, CO and an adatom, a finer k-mesh than the energies' moved an energy of adsorption by up to 0.005 eV (0.3%), a wider cell (where the site was the same) by 0.006 eV (0.4%), and more held layers by 0.03 eV (1.6%), where the percentages are of those energies' mean size.", "method": "Plane-wave PAW DFT. rev-vdW-DF2 made the structures and vibrations, from starts that learned potentials proposed, and r²SCAN+rVV10, optB88-vdW and RPBE are single points on those structures. optB88-vdW is close kin to rev-vdW-DF2, so their agreement shows little, and RPBE has no dispersion, so it binds large fragments too weakly. A star marks what is adsorbed. Each fragment is alone in its cell on a clean face, where a film that grows is crowded and rough. Energies are electronic, with no zero-point energy unless they say so. The slab is Ti32Si32, with its lowest 36 atoms held, in a cell of 0.97 nm² by 25 Å, with a dipole correction. Its k-mesh is 2×2 shifted for structures and 3×3 shifted for energies, which are extrapolated from a Gaussian smearing of 0.2 eV. Each energy had a search for lower electronic states. rev-vdW-DF2's also tested for a magnet, and the other methods have spin only where it found one. Free molecules and solids were relaxed in rev-vdW-DF2 too, in cells and meshes of their own, and each method has one cutoff for them and the slab. Atoms count as bonded within 1.22 times the sum of their covalent radii plus 0.1 Å, and hollows of different stacking aren't told apart. Wavenumbers are with the slab held still, so by the reduced mass the stretch of a bond to one of its atoms is too low, by up to about half where that atom is much the lighter.", "search": "The learned potential PET-MAD relaxed 40 starts, which were made by docking it at random sites. It then tried 16 changes to the lowest. Another learned potential relaxed 96 more starts. DFT relaxed 4 of the proposed structures.", "known_errors": ["Against 9 binding energies of H, O and small molecules on Ru, Rh and Ir, derived from measurements, the mean absolute error was 0.33 eV (29% of the mean size) in rev-vdW-DF2, 0.49 (43%) in r²SCAN+rVV10, 0.33 (29%) in optB88-vdW and 0.29 (25%) in RPBE. In rev-vdW-DF2, all of them were too strong. RPBE's error is mostly that of NH₃ and two alkanes, which it binds too weakly or not at all. In rev-vdW-DF2, 7 differences between them of over 0.2 eV (0.61 on average) were 25% off, and 100% had the right sign. So rev-vdW-DF2 missed our pass mark (0.2 eV and 25%, with differences under 50% off and 85% right in sign). Trends between faces are barely tested. No measured case had a halogen, a precursor or a large ligand, or was on Mo or a compound.", "A random 75 early fragments were searched again, about three times as hard and from another seed. In rev-vdW-DF2 that found a state over 0.1 eV lower (3% of a mean formation energy) in 6 of them, by at most 0.8 eV. The larger ones among them had had about 50 to 65 starts on PET-MAD, where later ones have 112."], "adsorption_energy_eV": {"reaction": "CH3NH2(g) → CH3NH2*", "rev-vdW-DF2": -1.38, "r²SCAN+rVV10": -1.47, "optB88-vdW": -1.41, "RPBE": -0.79, "range": "0.68 eV, 54% of their mean size (0.09 eV without RPBE)", "signs": "agree"}, "formation_energy_eV": {"reaction": "CH4(g) + NH3(g) → CH3NH2* + H2(g)", "rev-vdW-DF2": -0.34, "r²SCAN+rVV10": -0.32, "optB88-vdW": -0.38, "RPBE": 0.37, "range": "0.75 eV, 213% of their mean size (0.06 eV without RPBE)", "signs": "differ, but only by RPBE's"}, "desorption": {"about": "Whole, by detailed balance with an ideal gas, assuming that every collision sticks with no barrier, on 15 sites a nm². It may react sooner. The adsorbate's atoms vibrate harmonically on a rigid slab, with imaginary modes and those under 50 cm⁻¹ raised to that, which understates the entropy of what is loosely bound.", "°C": [200, 300, 400], "rev-vdW-DF2_zero_point_change_on_adsorbing_eV": 0.08, "free_energy_of_adsorption_at_10_Pa_eV": {"rev-vdW-DF2": [-0.13, 0.11, 0.35], "r²SCAN+rVV10": [-0.23, 0.02, 0.25], "optB88-vdW": [-0.16, 0.08, 0.32], "RPBE": [0.46, 0.7, 0.94]}, "log10_rate_constant_per_s": {"rev-vdW-DF2": [2.7, 5.1, 6.7], "r²SCAN+rVV10": [1.8, 4.3, 6.0], "optB88-vdW": [2.4, 4.8, 6.5], "RPBE": [9.1, 10.3, 11.1], "range": [7.3, 6.0, 5.1], "range_without_RPBE": [0.9, 0.8, 0.7]}}, "in_rev-vdW-DF2": {"bonded": "N to 1 Ti", "bonds_to_the_slab_Å": {"N5–Ti(s)": [2.25]}, "own_bonds_Å": {"C1–H2": 1.1, "C1–H3": 1.1, "C1–H4": 1.1, "C1–N5": 1.48, "N5–H6": 1.02, "N5–H7": 1.02}, "bader_charge_e": 0.03, "bader_charges_e": {"C1": 0.3, "H2": 0.03, "H3": 0.0, "H4": 0.03, "N5": -1.06, "H6": 0.36, "H7": 0.36}, "work_function_eV": {"clean": 4.59, "with_it": 3.71}, "d_band_centre_of_the_bonded_atoms_when_clean_eV": 0.99, "largest_move_of_a_slab_atom_Å": 0.16, "wavenumbers_cm-1": "60 62 126 181 218 313 514 955 963 1003 1174 1290 1400 1445 1452 1570 2937 3011 3032 3346 3416", "poses_and_their_eV_above_it_on_the_structures_mesh": [["N to 1 Ti", 0.0], ["N to 1 Ti", 0.02]], "structure_Å": "C1 0.00 0.00 2.85; H2 -1.03 0.30 2.60; H3 0.06 -0.26 3.92; H4 0.66 0.85 2.64; N5 0.39 -1.13 1.98; H6 -0.23 -1.94 2.15; H7 1.34 -1.44 2.20; Ti(s) 0.37 -0.84 -0.26"}, "run_times": ["a search for a fragment's poses with the learned potential PET-MAD (71 atoms): 167 s on 16 vCPUs (AMD EPYC).", "relaxations with a learned potential, and not DFT (71 atoms): 12 s on one shared H100.", "rev-vdW-DF2 relaxation of a slab, 5 runs (64 to 71 atoms): 52 to 140 s each on 16 vCPUs (AMD EPYC, Intel Xeon).", "rev-vdW-DF2 single point on a slab, with a search for lower electronic states, 3 runs (64 to 71 atoms): 60 to 227 s each on 16 vCPUs (AMD EPYC, Intel Xeon).", "r²SCAN+rVV10 single point on a slab, with a search for lower electronic states, 2 runs (64 to 71 atoms): 172 to 346 s each on 16 vCPUs (Intel Xeon).", "optB88-vdW single point on a slab, with a search for lower electronic states, 2 runs (64 to 71 atoms): 63 to 72 s each on 16 vCPUs (Intel Xeon).", "RPBE single point on a slab, with a search for lower electronic states, 2 runs (64 to 71 atoms): 32 to 79 s each on 16 vCPUs (Intel Xeon).", "rev-vdW-DF2 force constants of an adsorbate by finite differences in the DFT code, 2 runs (71 atoms): 165 to 272 s each on 16 vCPUs (AMD EPYC)."]}